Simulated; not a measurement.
{"formula": "CuAu4Si", "space_group": "P4/mmm", "property": "optical response and colour of a metal", "method": {"name": "r²SCAN", "program": "dft", "known_error": "In our tests on 21 metals, its reflectance near 633 nm missed the measured one by 4 percentage points in the median, but by 19 to 28 in copper, TiN and AuAl₂, and in an earlier test by 38 in VN."}, "notes": ["The spectrum is that of independent particles, without local fields or spin–orbit coupling. The free electrons' damping isn't calculated, but taken as 0.1 eV. The transitions between bands are smeared by 0.1 eV, and their lifetimes, which would smooth peaks and dips, are left out.", "A reflectance is a flat surface's at normal incidence, and the colour is that of its mirror reflection in daylight. They and ε are means over polarisations. The film is free-standing and has that mean ε, and the sunlight is AM1.5G. The sphere is far smaller than the wavelength, and a value for a range is a mean over photon energy.", "r²SCAN puts the filled d bands of Au too high, so any transitions from them begin too low, in a true metal by some tenths of an eV.", "The lowest plasmon is taken as the first energy at which ε₁ rises through zero with an ε₂ under 2, or under 5 if that zero is sharp."], "values": {"unscreened_plasma_energy_of_free_electrons_eV": 7.51, "least_unscreened_plasma_energy_over_polarisations_eV": 6.98, "polarisation_of_plasmon_and_onset": "across c", "lowest_plasmon_eV": null, "interband_onset_eV": null, "reflectance_percent": {"450 nm": 61, "550 nm": 72, "633 nm": 81, "650 nm": 82}, "permittivity_at_633_nm": {"ε1": -16, "ε2": 8.5}, "interband_ε2": {"0.5 eV": 80, "0.75 eV": 41, "1 eV": 29, "1.25 eV": 24, "1.5 eV": 16, "2 eV": 7.8, "3 eV": 7.0, "5 eV": 4.7}, "plasmonic_quality_−ε1/ε2_at_633_nm": 1.9, "colour_CIELAB": {"L*": 88, "a*": 2, "b*": 9, "C*": 10}, "sunlight_absorbed_by_an_opaque_piece_percent": 20, "daylight_through_a_10_nm_film_percent": 36, "width_of_hyperbolic_range_eV": 0.0, "absorption_of_a_small_sphere_in_water_um2_per_um3": {"400 to 700 nm": 22, "700 to 1350 nm": 1.9}, "mean_interband_ε2_from_800_to_2500_nm": 34}, "structure": {"cell": {"a": 4.227, "c": 5.928}, "sites": [["Cu", "1a", 0, 0, 0], ["Au", "4i", 0, 0.5, 0.2537], ["Si", "1d", 0.5, 0.5, 0.5]], "relaxed_in": "r²SCAN", "starting_structure": "a calculated one from the Alexandria database"}, "ground_state": {"method": "r²SCAN", "program": "dft", "energy_above_hull_meV_per_atom": 98, "magnetic_order": "none"}, "notes_on_the_results": {"notes": ["The free electrons' plasma energy is 7.51 eV (7.8 across c and 7.0 along c). The plasmon is given for light polarised across c, where the crystal conducts best. That polarisation's ε₁ first rises through zero at 7.58 eV, but with an ε₂ of 3.1 that is too damped to count as a plasmon. With such a loss a zero counts only if its width is under a fifth of its energy, and this one's width is more than that energy. That polarisation has no plasmon up to 22 eV.", "For light polarised across c, the ε₂ of the transitions between bands is already over 1 at 0.3 eV, the lowest energy that is looked at, so no onset is given.", "At 633 nm, depending on the polarisation, it reflects 78% across c and 87% along c, a contrast of 8 points by the unrounded values.", "The absorption of a small sphere of it in water has no strong, clear peak between 0.5 and 5 eV, but rises to 88 μm² per μm³ by 5 eV. The sphere's plasmon needs ε₁ near −3.5 and a small ε₂.", "From 7.58 eV to 8 eV, the highest that is looked at, ε₁ is negative for one polarisation and positive for another. But to count as hyperbolic it has to be larger in size than ε₂ in both, and no such range is 0.05 eV wide. Within that stretch it comes nearest at 7.90 eV, where ε is 0.14 + 3.1i across c and −0.14 + 3.0i along c."]}, "run_times": {"this_property": ["r²SCAN single point with independent-particle optics (6 atoms, 500 k-points, 85 bands, k·p interpolation between the k-points): 64 s on 4 vCPUs (Intel Xeon)."]}}